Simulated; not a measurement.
{"formula": "Cs2Pd(CO3)2", "space_group": "C2/m", "property": "band gap", "method": {"name": "HSE06, without phonons or spin–orbit coupling, but for the values that name the coupling", "program": "dft", "known_error": "We have no test on such crystals, and in our tests on nine compounds of Pd, Pt or Ir without moments, none an oxide, fluoride or chloride, HSE06 missed the measured gap by 0.3 eV on average, either way."}, "notes": ["If this gap lies between the filled and the empty d levels of Pd, excitations within that shell can absorb light far below it.", "Coordinates of k are in the reciprocal axes of the conventional cell."], "values": {"band_gap_eV": 2.75, "gap_type": "direct", "valence_top_at": "zone-boundary point k = (0.5, 0.5, 0)", "conduction_bottom_at": "zone-boundary point k = (0.5, 0.5, 0)", "least_direct_gap_eV": 2.75, "band_gap_with_spin_orbit_eV": 2.75}, "structure": {"cell": {"a": 12.608, "b": 5.059, "c": 6.829, "beta": 116.42}, "sites": [["Cs", "4i", 0.1884, 0, 0.6966], ["Pd", "2a", 0, 0, 0], ["C", "4i", 0.5015, 0, 0.7963], ["O", "4i", 0.3904, 0, 0.151], ["O", "8j", 0.0611, 0.282, 0.2371]], "relaxed_in": "r²SCAN", "starting_structure": "a calculated one from the Alexandria database"}, "ground_state": {"method": "r²SCAN", "program": "dft", "energy_above_hull_meV_per_atom": 4, "band_gap_eV": 1.15, "magnetic_order": "none"}, "notes_on_the_results": {"notes": ["The valence bands are as high at the zone-boundary point k = (0.5, 0.5, −0.5), to within 0.01 eV.", "Spin–orbit coupling doesn't change the gap in r²SCAN on this structure, and so is taken not to change HSE06's."]}, "run_times": {"this_property": ["HSE06 single point with band energies (11 atoms, 100 k-points, bands at 6 k-points): 19 s on 16 vCPUs (Intel Xeon).", "r²SCAN+SOC single point with band energies (11 atoms, 48 k-points, with a search for the band edges over many further k-points): 9 s on 16 vCPUs (Intel Xeon).", "Together these used 7.5 vCPU-minutes.", "Of these, the runs added for a study of the band edges with spin–orbit coupling (methods run: r²SCAN+SOC) used 2.4 vCPU-minutes.", "A calculation may also rest on runs that weren't added for it."]}}